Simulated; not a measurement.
{"fragment": "Cu(acac)2", "formula": "CuC10H14O4", "covered_by": "C2H5*, 5 in the cell, or 2.7 a nm²", "abbreviations": {"acac": "acetylacetonate, C5H7O2"}, "face": "θ-CuAl₂(001)", "about": "Part of a network of reactions for the thermal atomic layer deposition of CuAl2 on itself. The slab was cut from the crystal at rev-vdW-DF2's lattice (a = 6.044, c = 4.870 Å), and is 7.1 Å thick, with its lowest 55% of atoms held and Al outermost. In rev-vdW-DF2 it had the lowest surface energy of 29 endings of 9 low-index faces that aren't polar, each in its smallest cell, at chemical potentials midway between those of the film's equilibria with its two neighbouring solids. In rev-vdW-DF2's tests of this slab with Cl, CO and an adatom, a finer k-mesh than the energies' moved an energy of adsorption by up to 0.07 eV (5.8%), a wider cell (where the site was the same) by 0.02 eV (1.8%), and more held layers by 0.10 eV (8.0%), where the percentages are of those energies' mean size. The film is taken to be this form of the crystal, though it may grow in another, or be amorphous.", "method": "Plane-wave PAW DFT in our DFT code. rev-vdW-DF2 made the structures and vibrations, from starts that learned potentials proposed, and r²SCAN+rVV10, optB88-vdW and RPBE are single points on those structures. optB88-vdW is close kin to rev-vdW-DF2, so their agreement shows little. RPBE has no dispersion, so it binds large fragments too weakly, to the slab and to each other. A star marks what is adsorbed. Energies are electronic, with no zero-point energy unless they say so. PET-MAD ran with D3 dispersion. The slab is Al80Cu30, with its lowest 60 atoms held, in a cell of 1.83 nm² by 25 Å, with a dipole correction. Its k-mesh is 2×2 shifted for structures and 3×3 for energies, which are extrapolated from a Gaussian smearing of 0.2 eV. Each energy had a search for lower electronic states. rev-vdW-DF2's also tested for a magnet, and the other methods have spin only where it found one. In a bond or a structure the slab's atoms are marked (s) and the layer's (l), and z is from the slab's highest atom under the layer alone. Atoms count as bonded within 1.22 times the sum of their covalent radii plus 0.1 Å, and hollows of different stacking aren't told apart. Wavenumbers are with the slab held still, so by the reduced mass the stretch of a bond to one of its atoms is too low, by up to about half where that atom is much the lighter. The layer is held still too, so the stretch of a heavy atom's bond to one of its light atoms can be several times too low. The layer's copies are spectators, and whatever the equation names is added to them. Every structure has that same count, which stay whole on the slab but are arranged anew, and its energy is taken against the layer alone, as its own search arranged it, which needn't be the lowest way. What is added can squeeze the spectators into the rest of a small cell, which can cost more than on a wide face at this coverage. Only a metal atom that is added, bare or in a complex, may bond to spectators, and not if one of its ligands is their like. Any other bond to one counts as another species, and so as another step. Whether such a layer would form, or last at a process's temperature, isn't tested here.", "the_layer_alone_in_rev-vdW-DF2": {"copies_by_their_bonds": {"C to 1 Al": 5}}, "known_errors": ["Against 9 binding energies of H, O and small molecules on Ru, Rh and Ir, derived from measurements, the mean absolute error was 0.33 eV (29% of the mean size) in rev-vdW-DF2, 0.49 (43%) in r²SCAN+rVV10, 0.33 (29%) in optB88-vdW and 0.29 (25%) in RPBE. In rev-vdW-DF2, all of them were too strong. RPBE's error is mostly that of NH₃ and two alkanes, which it binds too weakly or not at all. In rev-vdW-DF2, 7 differences between them of over 0.2 eV (0.61 on average) were 25% off, and 100% had the right sign. So rev-vdW-DF2 missed our pass mark (0.2 eV and 25%, with differences under 50% off and 85% right in sign). Trends between faces are barely tested. No measured case had a halogen, a precursor or a large ligand, or was on Mo or a compound.", "In all 26 whole reactions that were checked against tabulated enthalpies (of metal halides, carbonyls and RuO₄), all four methods put the way from the gaseous precursor to the film too far uphill, by a mean 1.6 to 1.9 eV a molecule (47% to 57% of the mean size). Their spread doesn't show this error, and how it's shared among the steps is unknown.", "That check is of clean faces. Among spectators only two values were checked, water's binding among O on Ru and CO's barrier to burning among O on Rh (with 0.44 of a layer, against the measured 0.5), and the mean absolute error was 0.18 eV (20% of the mean size) in rev-vdW-DF2, 0.33 (37%) in r²SCAN+rVV10, 0.18 (21%) in optB88-vdW and 0.27 (30%) in RPBE. These are too few for a pass.", "A lower arrangement may exist. A fragment that is no step's reactant has seldom had such a start.", "Of 161 random states and tops on covered faces, a search twice as long from another seed found one lower by over 0.1 eV for 29 (18%), by 1.12 eV at most, and only a higher one for 25. It found one for 1 of the 2 that had none.", "In 14 random cases with no spin in the narrower cells, VASP's r²SCAN+rVV10 gave the saddles' heights over their two ends within 0.008 eV of this program's on average (1.0% of their mean size), and 0.04 eV at worst."], "search": "The learned potential PET-MAD relaxed 56 starts, and then 48 changes to the lowest. The starts brought the free molecule down onto the layer or into a hole in it, or took its poses from the clean face, so a lower form may lie behind a barrier. One more had DFT's state on the clean face, held while the spectators settled. Some were set aside, as it broke up (12 starts). Another learned potential relaxed the lowest again. DFT relaxed 6 of the proposed structures.", "reaction": "Cu(acac)2(g) → Cu(acac)2*", "its_energy_eV": {"covered": {"rev-vdW-DF2": -4.63, "r²SCAN+rVV10": -4.74, "optB88-vdW": -5.09, "RPBE": -1.36, "range": "3.73 eV, 94% of their mean size (0.46 eV without RPBE)", "signs": "agree"}, "clean": {"rev-vdW-DF2": -4.62, "r²SCAN+rVV10": -4.73, "optB88-vdW": -4.96, "RPBE": -2.21}}, "rise_from_the_clean_face_eV": {"rev-vdW-DF2": -0.01, "r²SCAN+rVV10": 0.0, "optB88-vdW": -0.13, "RPBE": 0.85, "range": "0.98 eV, 396% of their mean size (0.13 eV without RPBE)", "signs": "differ, but only by RPBE's"}, "entrance": "PET-MAD pressed the molecule through the layer onto the slab and lifted it off in several ways, and DFT relaxed only the highest point of the lowest one or two, with the height of its centre held and springs that keep its bonds from stretching far, which can raise it. A point whose layer then moved by over 0.8 Å is passed over, so the easiest way in may be lower. It lay 4.9 Å from the slab, and at -0.23 eV against the free molecule in rev-vdW-DF2. So no clear barrier over the gas was seen, but the potential may hide one further in. The layer moved by up to 0.6 Å in that relaxation, so a point further in may lie higher.", "in_rev-vdW-DF2": {"bonded": "Cu to 4 Al and 1 Cu; O to 1 Al (×3); C to 1 Al; O to 2 Al", "bonded_on_the_clean_face": "Cu to 4 Al and 1 Cu; O to 1 Al (×3); C to 1 Al; O to 2 Al", "bonds_to_the_slab_Å": {"Cu1–Cu(s)": [2.32], "Cu1–Al(s)": [2.46, 2.49, 2.84, 2.86], "O7–Al(s)": [1.84], "C10–Al(s)": [2.09], "O15–Al(s)": [1.88, 1.9], "O21–Al(s)": [1.81], "O29–Al(s)": [1.9]}, "own_bonds_Å": {"C2–C6": 1.5, "Cu1–O7": 2.03, "C6–O7": 1.38, "C6–C8": 1.34, "C8–C10": 1.48, "C10–C11": 1.53, "C10–O15": 1.5, "C16–C20": 1.5, "C20–O21": 1.29, "C20–C22": 1.41, "C22–C24": 1.4, "C24–C25": 1.5, "Cu1–O29": 2.23, "C24–O29": 1.31}, "bader_charge_e": -3.65, "bader_charges_e": {"Cu1": -0.16, "C2": 0.04, "C6": 0.46, "O7": -1.32, "C8": -0.04, "C10": -0.17, "C11": 0.01, "O15": -1.41, "C16": 0.01, "C20": 0.74, "O21": -1.37, "C22": -0.03, "C24": 0.67, "C25": 0.01, "O29": -1.32}, "work_function_eV": {"the_layer_alone": 4.24, "with_it": 3.62}, "to_the_nearest_spectators_Å": ["H9–H(l) 2.37", "O29–H(l) 2.40", "O15–H(l) 2.74"], "structure_Å": "Cu1 0.00 0.00 0.82; C2 -0.50 0.93 3.84; H3 -0.17 1.66 4.58; H4 -1.17 0.20 4.32; H5 0.39 0.37 3.48; C6 -1.20 1.61 2.70; O7 -1.66 0.72 1.75; C8 -1.33 2.94 2.58; H9 -0.89 3.55 3.38; C10 -2.09 3.70 1.56; C11 -2.89 4.79 2.27; H12 -3.47 5.41 1.57; H13 -3.58 4.33 3.00; H14 -2.21 5.45 2.82; O15 -3.06 2.79 0.87; C16 -2.26 -3.38 3.33; H17 -2.02 -3.80 4.31; H18 -2.66 -4.18 2.67; H19 -3.06 -2.63 3.42; C20 -1.07 -2.76 2.66; O21 -1.27 -2.22 1.51; C22 0.21 -2.81 3.24; H23 0.30 -3.38 4.17; C24 1.39 -2.28 2.73; C25 2.71 -2.60 3.34; H26 3.35 -3.07 2.57; H27 3.23 -1.68 3.65; H28 2.63 -3.28 4.19; O29 1.43 -1.48 1.69; Cu(s) -0.45 -0.13 -1.45; Al(s) -2.54 1.10 0.17; Al(s) 1.32 1.59 -0.52; Al(s) -1.77 -1.99 -0.22; Al(s) 1.58 -1.63 -0.20; Al(s) -1.10 4.44 -0.13; Al(s) -4.31 3.49 -0.35; H(l) 0.21 5.30 2.22; H(l) 3.18 0.05 2.28; H(l) -5.49 2.68 2.11"}, "doubts": ["Some of these results are doubtful; see the notes after them."], "notes_on_the_results": {"doubts": ["Cu(acac)2*, with the layer, moves an atom of the slab by about 0.87 Å, so it doesn't simply lie on the face as that was cut.", "On PET-MAD 12 of 56 starts of Cu(acac)2* broke up, so it may split where it reaches the slab, as most of those starts put it in a ready hole in the layer. Its state is only the lowest that stayed whole.", "Cu(acac)2* on the clean face moves an atom of the slab by 0.89 Å, so it doesn't simply lie on the face as that was cut.", "On PET-MAD 29 of 64 starts of Cu(acac)2* on the clean face broke up, so it may split as it lands. Its state is only the lowest that stayed whole."]}, "run_times": ["a search for a fragment's layers with the learned potential PET-MAD (250 atoms): 13,438 s on 16 vCPUs (AMD EPYC).", "anneals by molecular dynamics, and relaxations with a learned potential, and not DFT (145 atoms): 63 s on one shared H100.", "relaxations with a learned potential, and not DFT, 2 runs (145 to 174 atoms): 2 s each on one shared H100.", "rev-vdW-DF2 relaxation of a slab in our DFT code, 11 runs (145 to 174 atoms): 210 to 707 s each on 16 vCPUs (AMD EPYC, Intel Xeon).", "rev-vdW-DF2 single point on a slab in our DFT code, with a search for lower electronic states, 5 runs (145 to 174 atoms): 72 to 909 s each on 16 vCPUs (AMD EPYC, Intel Xeon).", "a search for a fragment's poses with the learned potential PET-MAD (139 atoms): 1,261 s on 16 vCPUs (AMD EPYC).", "a search for a fragment's poses among spectators with the learned potential PET-MAD (174 atoms): 2,474 s on 16 vCPUs (Intel Xeon).", "a search for spectators' places around a held fragment with the learned potential PET-MAD (174 atoms): 618 s on 16 vCPUs (Intel Xeon).", "r²SCAN+rVV10 single point on a slab in our DFT code, with a search for lower electronic states, 3 runs (145 to 174 atoms): 206 to 352 s each on 16 vCPUs (AMD EPYC).", "optB88-vdW single point on a slab in our DFT code, with a search for lower electronic states, 3 runs (145 to 174 atoms): 91 to 134 s each on 16 vCPUs (AMD EPYC, Intel Xeon).", "RPBE single point on a slab in our DFT code, with a search for lower electronic states, 3 runs (145 to 174 atoms): 66 to 73 s each on 16 vCPUs (AMD EPYC).", "rev-vdW-DF2 force constants of an adsorbate by finite differences in our DFT code, 5 runs (174 atoms): 1,023 to 1,865 s each on 16 vCPUs (AMD EPYC, Intel Xeon).", "rev-vdW-DF2 relaxation with a molecule's height held in our DFT code, with the learned potential PET-MAD choosing the steps, 2 runs (174 atoms): 840 to 2,363 s each on 16 vCPUs (AMD EPYC, Intel Xeon).", "rev-vdW-DF2 single point on a slab in our DFT code, with a search for lower electronic states (174 atoms): 310 s on 32 vCPUs (AMD EPYC).", "r²SCAN+rVV10 single point on a slab in our DFT code, with a search for lower electronic states (174 atoms): 295 s on 32 vCPUs (AMD EPYC).", "optB88-vdW single point on a slab in our DFT code, with a search for lower electronic states (174 atoms): 571 s on 32 vCPUs (Intel Xeon).", "RPBE single point on a slab in our DFT code, with a search for lower electronic states (174 atoms): 1,190 s on 32 vCPUs (Intel Xeon)."]}